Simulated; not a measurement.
{"formula": "InGa3N4", "space_group": "P-43m", "property": "orbital make-up of the electronic states", "method": {"name": "r²SCAN, with Löwdin's projections of the states", "program": "our DFT code", "known_error": "In our tests on 61 crystals, our DFT code and VASP agreed within 0.05 eV on a centre and 1 point on a share nine times in ten, but another choice of orbitals often changes a share by 10 to 60% of itself, and typically moves a centre by 0.1 eV, or by 0.3 for an early metal's d and 0.7 for a metal's p."}, "notes": ["Our DFT code projects the states on free atoms' orbitals, made orthogonal by Löwdin's method, and our own script averages over energy, so counts and shares are approximate.", "A shell's centre is the mean energy of the middle 80% of its filled states, over all its element's atoms, and its marks are the means around their 10% and 90% points. Its count includes its share of the bonds, so a formally empty shell has one too.", "What a shell has below the lowest energy that is counted, as in the 2s bands of N, O and F, is left out, so its count can be short.", "Energies are from the valence-band top, and states are counted down to −12 eV, or −17 for In 5s and Ga 4s. A shell may have gaps between its marks, so its centre is a mean and needn't be a level. Weight in a distant band can pull a mark far out, and the centre too.", "The shares of the highest filled and the lowest empty state are means over any states that are degenerate with them. Those within 0.3 eV can differ, since a flatter band nearby can outweigh that state.", "These states are calculated without spin–orbit coupling, which would split In 5p.", "The remaining notes are on the crystal's structure and ground state.", "The gap in r²SCAN is typically 20 to 30% too narrow, by our tests."], "caution": "Some of these results are doubtful; see the notes after them.", "structure": {"cell": {"a": 4.623}, "sites": [["In", "1a", 0, 0, 0], ["Ga", "3c", 0, 0.5, 0.5], ["N", "4e", 0.2645, 0.2645, 0.2645]], "relaxed_in": "r²SCAN", "starting_structure": "a calculated one from the Alexandria database"}, "values": {"filled_shells": {"In 5s": {"electrons_per_atom": 0.7, "centre_eV": -5.78, "lower_mark_eV": -14.7, "upper_mark_eV": -2.3}, "In 5p": {"electrons_per_atom": 1.0, "centre_eV": -2.89, "lower_mark_eV": -7.8, "upper_mark_eV": -0.7}, "Ga 4s": {"electrons_per_atom": 0.8, "centre_eV": -7.18, "lower_mark_eV": -15.6, "upper_mark_eV": -3.2}, "Ga 4p": {"electrons_per_atom": 1.0, "centre_eV": -3.4, "lower_mark_eV": -8.2, "upper_mark_eV": -1.5}, "N 2p": {"electrons_per_atom": 4.2, "centre_eV": -2.67, "lower_mark_eV": -5.7, "upper_mark_eV": -0.7}}, "shares_within_0.3_eV_of_the_valence_band_top_percent": {"N 2p": 91, "In 5p": 3, "Ga 4p": 2, "the rest": 5}, "shares_within_0.3_eV_of_the_conduction_band_bottom_percent": {"Ga 4s": 33, "In 5s": 15, "N 2p": 9, "Ga 4p": 1, "In 5p": 1, "the rest": 40}, "shares_of_the_highest_filled_state_percent": {"N 2p": 92, "In 5p": 2, "Ga 4p": 1, "the rest": 5}, "shares_of_the_lowest_empty_state_percent": {"Ga 4s": 38, "In 5s": 17, "N 2p": 1, "the rest": 43}}, "ground_state": {"method": "r²SCAN", "program": "our DFT code", "energy_above_hull_meV_per_atom": 55, "magnetic_order": "none"}, "notes_on_the_results": {"notes": ["At the conduction-band bottom the band is so light that few k-points lie near it, so the shares within 0.3 eV of it may be off by 10 points.", "The rest of the states lies in shells that aren't named, such as most elements' outer s, or in no orbital, as between the atoms. At the conduction-band bottom it is so large that the named shells are a poor description."]}, "run_times": {"this_property": ["Our DFT code, r²SCAN single point with density of states (8 atoms, 6×6×6 k-mesh, 12×12×12 k-mesh for the density of states): 12 s on 4 vCPUs (AMD EPYC)."]}}